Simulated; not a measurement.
{"material": "amorphous SiO₂/largely crystalline HfO₂ with an oxide layer of 75% Mg and 25% Ga", "family": "dipole layers between amorphous silica and largely crystalline hafnia", "design": {"dopant": "Ga", "codopant": "Mg", "share": 75}, "added_cations_1e14_per_cm2": {"Ga": 1.81, "Mg": 5.44}, "method": "Learned potentials made this structure. NEP89 quenched the two films, and PET-MAD relaxed them, and then, with every mass set to 25 u, melted the middle of the stack at 5000 K, held it at 3200 K for 4.5 ps, cooled it to 1400 K in 9 ps and then to 100 K, and relaxed it. r²SCAN at 500 eV (PAW, Γ point, dipole correction) then relaxed it for up to 12 steps, towards 0.12 eV/Å. Atoms tagged 0 stayed where the potentials put them, and those tagged 2 moved as one body. The undoped stacks' and crystalline oxides' values were calculated beforehand in the DFT code, with the same PAW files. A threshold shift is the vacuum step of a blank, which is the same stack with a layer of HfO₂, less this stack's.", "check_against_measurements": "This method missed its check: for six elements, differences between mean shifts were 0.32 V off, where 0.25 was allowed and predicting no change gives 0.44. That supports a large change's direction, and not its size. The other quantities are unchecked. No measured shift was compared for Ga.", "limits": "There is no silicon channel, gate metal or fixed charge, and the layer was put at the interface by hand. The potentials have no explicit long-range electrostatics. PET-MAD's energies favour large dipoles more than r²SCAN's do, so it probably exaggerates differences between layers. The slab's free faces can set its gap. The melt's height is fixed by an assumed volume for each oxide, which the added thickness mostly repeats.", "note": "This is one small glass. Its step scatters from glass to glass by 0.6 to 1.2 V, depending on the layer, so only the mean of many is a prediction. A state's shares are as the DFT code divides it among the atoms, and another division would give other shares.", "zero_of_the_shifts": "The blank only adds HfO₂ to HfO₂, which should shift nothing, yet its vacuum step lies 0.26 ± 0.05 V from that of the stack with no layer, for an unknown cause. So the zero of these shifts is unsure by about that much, and those from the blank were mostly more negative than the measured ones. This layer's mean shift is negative from the blank and positive from the stack with no layer, so the calculation doesn't show which way it moves a threshold.", "threshold_shift_of_all_cells_V": {"mean": -0.257, "standard_error": 0.077, "cells": 128, "mean_from_the_stack_with_no_layer": 0.007}, "r2SCAN": {"vacuum_step_hafnia_less_silica_eV": -1.792, "slab_gap_eV": 3.919, "highest_filled_state_shares": {"Si": 0.02, "O": 0.95, "Hf": 0.01, "Ga": 0.0, "Mg": 0.01}, "lowest_empty_state_shares": {"Si": 0.0, "O": 0.39, "Hf": 0.61, "Ga": 0.0, "Mg": 0.0}, "threshold_shift_V": -0.61, "largest_force_left_eV_per_angstrom": 0.083, "dopants": {"Ga": {"effective_coordination_number": 3.9, "oxygen_bond_angstrom": 1.856, "share_of_its_oxygens_on_Si": 0.75, "share_of_its_oxygens_on_Hf": 0.25}, "Mg": {"effective_coordination_number": 4.53, "oxygen_bond_angstrom": 2.034, "share_of_its_oxygens_on_Si": 0.48, "share_of_its_oxygens_on_Hf": 0.52}}, "Si_O_Si_bridges": 41, "oxygens_on_one_Si": 14, "O_O_bonds": 0}, "structure_from_the_learned_potentials": {"cell_angstrom": [10.5, 10.5, 28.0], "elements": "Si O O O O O Si Si Si O O Si O O O O Si O Si O O Si Si O O O Si O O Si O O Si Si O Si O Si O O Si Si Si O O O O O Si O O O O O O O O O Si O O O Si O Si O Si O O O Si O Hf Hf Hf O O O O O O O O O O O O Hf Hf Hf O O Hf Hf Hf O Hf Hf O Hf Hf O O O O O Hf O O O Hf Hf O Hf O O O Hf O Hf O O O O O O O O Hf O O O O O O Hf Hf Hf O Hf O O O O Ga O O Mg O O Mg Mg O Ga Mg O O Mg O O Mg", "tags": "11100010111010010101100000010100011110001100100101010010101101101001010122221122211221111112112221212121112211112111221221111222221221212221112211111111111111111", "positions_angstrom": [[6.335, 4.349, 14.678], [7.026, 3.123, 13.949], [4.108, 0.267, 9.521], [1.648, 9.165, 5.594], [3.771, 7.743, 5.216], [7.476, 1.032, 5.857], [2.19, 1.4, 13.758], [8.667, 5.42, 8.27], [10.385, 3.417, 13.094], [1.796, 1.019, 12.241], [5.035, 3.754, 15.487], [5.131, 8.196, 6.003], [0.04, 9.51, 12.327], [7.151, 5.95, 8.15], [3.136, 3.356, 7.16], [8.698, 5.978, 9.911], [9.757, 3.975, 6.248], [5.489, 5.287, 13.601], [4.71, 3.02, 7.132], [3.634, 2.208, 13.817], [1.919, 4.198, 9.444], [0.182, 9.459, 6.21], [2.316, 7.725, 5.913], [6.136, 0.165, 7.88], [9.752, 8.157, 5.873], [8.655, 4.036, 7.437], [6.038, 0.501, 6.32], [2.423, 9.419, 11.083], [9.465, 2.635, 5.443], [1.665, 4.812, 10.958], [4.958, 1.707, 6.194], [1.26, 6.576, 5.493], [10.224, 6.617, 6.058], [3.923, 9.413, 10.445], [9.341, 2.262, 12.703], [5.484, 1.083, 9.095], [9.246, 7.216, 12.127], [5.891, 5.716, 7.162], [1.317, 1.88, 8.461], [0.708, 3.971, 6.965], [6.797, 9.921, 11.191], [5.725, 6.842, 13.063], [0.189, 0.71, 8.62], [9.818, 6.382, 7.629], [7.441, 10.385, 12.59], [0.458, 9.828, 7.786], [9.933, 0.17, 5.494], [6.583, 0.802, 10.274], [9.016, 1.282, 6.211], [0.453, 3.995, 11.669], [6.062, 6.858, 5.988], [0.212, 0.329, 10.174], [9.345, 1.273, 7.831], [4.539, 5.926, 8.053], [3.857, 7.891, 9.829], [2.402, 7.455, 7.523], [7.152, 5.266, 15.695], [9.585, 5.311, 5.32], [1.096, 10.316, 11.432], [2.854, 4.869, 12.148], [4.741, 8.423, 7.574], [4.277, 1.599, 16.991], [10.248, 8.072, 13.052], [5.104, 2.772, 8.676], [8.09, 7.102, 10.987], [5.697, 9.625, 5.497], [1.774, 3.389, 8.03], [1.52, 6.422, 10.788], [5.662, 4.224, 6.562], [6.706, 6.659, 11.779], [3.788, 7.325, 8.33], [7.668, 8.663, 10.526], [4.395, 4.384, 22.344], [7.895, 9.636, 22.362], [6.144, 1.72, 21.247], [7.895, 0.604, 20.97], [2.621, 7.234, 19.018], [7.903, 9.83, 16.909], [6.146, 8.342, 22.731], [4.396, 3.131, 20.759], [7.898, 8.386, 20.777], [9.643, 9.823, 18.834], [2.586, 1.918, 19.151], [6.142, 5.531, 22.776], [6.141, 0.285, 22.783], [2.817, 7.791, 15.749], [6.064, 1.818, 19.093], [2.561, 6.169, 16.881], [4.407, 8.442, 18.522], [6.402, 5.895, 17.481], [0.756, 7.312, 17.078], [4.395, 0.604, 20.962], [9.609, 6.191, 17.405], [1.061, 3.192, 18.61], [4.394, 9.638, 22.359], [0.894, 0.605, 20.963], [0.894, 4.385, 22.349], [7.718, 3.102, 18.689], [4.397, 8.383, 20.775], [6.187, 0.44, 17.279], [7.893, 4.384, 22.347], [1.253, 7.529, 13.403], [2.644, 0.288, 22.78], [7.948, 7.346, 17.017], [6.287, 7.168, 19.113], [2.852, 4.328, 18.222], [2.646, 6.974, 21.256], [9.641, 3.092, 22.722], [7.805, 1.882, 17.171], [6.214, 0.788, 15.156], [4.269, 2.978, 18.593], [1.016, 8.725, 18.599], [9.648, 8.344, 22.732], [7.939, 8.687, 18.689], [0.417, 4.68, 17.357], [8.282, 4.935, 18.214], [7.895, 5.859, 20.964], [9.644, 1.722, 21.251], [2.427, 4.914, 15.396], [9.646, 6.975, 21.257], [2.646, 5.532, 22.777], [0.72, 9.896, 16.894], [9.663, 2.234, 19.012], [9.635, 7.203, 19.111], [1.149, 2.641, 13.993], [2.646, 3.092, 22.715], [0.89, 3.132, 20.765], [9.646, 0.287, 22.784], [2.645, 1.721, 21.245], [7.894, 3.132, 20.762], [4.579, 6.662, 17.213], [9.644, 5.532, 22.777], [0.896, 5.857, 20.963], [2.269, 0.214, 14.846], [0.895, 8.382, 20.775], [7.994, 1.366, 13.826], [0.894, 9.639, 22.358], [6.145, 6.974, 21.255], [6.143, 3.09, 22.716], [9.65, 0.716, 17.12], [5.877, 4.216, 18.389], [6.172, 9.688, 18.918], [4.396, 5.857, 20.958], [2.645, 8.344, 22.729], [2.537, 6.838, 12.27], [9.991, 4.427, 14.267], [4.172, 7.379, 12.937], [0.807, 3.789, 15.574], [2.796, 9.714, 18.463], [6.278, 7.794, 14.281], [2.417, 0.54, 16.927], [3.552, 4.302, 13.913], [5.235, 9.417, 11.41], [4.834, 1.951, 15.173], [7.881, 8.49, 15.293], [4.981, 9.348, 16.748], [0.886, 2.062, 16.96], [1.177, 8.755, 15.268], [9.288, 0.813, 15.18], [9.681, 8.344, 14.551], [4.516, 8.347, 15.115]]}, "structure_after_r2SCAN": {"cell_angstrom": [10.5, 10.5, 28.0], "elements": "Si O O O O O Si Si Si O O Si O O O O Si O Si O O Si Si O O O Si O O Si O O Si Si O Si O Si O O Si Si Si O O O O O Si O O O O O O O O O Si O O O Si O Si O Si O O O Si O Hf Hf Hf O O O O O O O O O O O O Hf Hf Hf O O Hf Hf Hf O Hf Hf O Hf Hf O O O O O Hf O O O Hf Hf O Hf O O O Hf O Hf O O O O O O O O Hf O O O O O O Hf Hf Hf O Hf O O O O Ga O O Mg O O Mg Mg O Ga Mg O O Mg O O Mg", "tags": "11100010111010010101100000010100011110001100100101010010101101101001010122221122211221111112112221212121112211112111221221111222221221212221112211111111111111111", "positions_angstrom": [[6.353, 4.322, 14.356], [6.958, 3.067, 13.603], [4.099, 0.258, 9.505], [1.648, 9.165, 5.594], [3.771, 7.743, 5.216], [7.476, 1.032, 5.857], [2.23, 1.422, 13.526], [8.667, 5.42, 8.27], [10.339, 3.398, 12.912], [1.864, 1.047, 12.003], [5.096, 3.751, 15.258], [5.131, 8.196, 6.003], [0.083, 9.534, 12.332], [7.151, 5.95, 8.15], [3.136, 3.356, 7.16], [8.721, 5.931, 9.882], [9.757, 3.975, 6.248], [5.448, 5.267, 13.33], [4.71, 3.02, 7.132], [3.653, 2.254, 13.558], [1.933, 4.234, 9.386], [0.182, 9.459, 6.21], [2.316, 7.725, 5.913], [6.136, 0.165, 7.88], [9.752, 8.157, 5.873], [8.655, 4.036, 7.437], [6.038, 0.501, 6.32], [2.425, 9.345, 11.063], [9.465, 2.635, 5.443], [1.606, 4.884, 10.844], [4.958, 1.707, 6.194], [1.26, 6.576, 5.493], [10.224, 6.617, 6.058], [3.932, 9.403, 10.423], [9.32, 2.247, 12.458], [5.473, 1.092, 9.083], [9.184, 7.282, 11.992], [5.891, 5.716, 7.162], [1.317, 1.88, 8.461], [0.708, 3.971, 6.965], [6.82, 9.885, 11.072], [5.672, 6.832, 12.837], [0.189, 0.71, 8.62], [9.818, 6.382, 7.629], [7.549, 10.246, 12.452], [0.458, 9.828, 7.786], [9.933, 0.17, 5.494], [6.58, 0.814, 10.253], [9.016, 1.282, 6.211], [0.39, 4.068, 11.532], [6.062, 6.858, 5.988], [0.169, 0.27, 10.147], [9.345, 1.273, 7.831], [4.539, 5.926, 8.053], [3.878, 7.873, 9.83], [2.402, 7.455, 7.523], [7.23, 5.242, 15.316], [9.585, 5.311, 5.32], [1.108, 10.29, 11.364], [2.817, 4.95, 11.977], [4.741, 8.423, 7.574], [4.284, 1.533, 16.652], [10.209, 8.06, 12.94], [5.104, 2.772, 8.676], [8.06, 7.111, 10.84], [5.697, 9.625, 5.497], [1.774, 3.389, 8.03], [1.431, 6.483, 10.63], [5.662, 4.224, 6.562], [6.652, 6.66, 11.56], [3.788, 7.325, 8.33], [7.638, 8.648, 10.32], [4.371, 4.215, 21.963], [7.871, 9.467, 21.981], [6.12, 1.55, 20.866], [7.871, 0.435, 20.588], [2.564, 7.09, 18.665], [7.901, 9.779, 16.609], [6.122, 8.173, 22.35], [4.372, 2.962, 20.378], [7.874, 8.217, 20.395], [9.622, 9.695, 18.518], [2.573, 1.797, 18.764], [6.118, 5.362, 22.395], [6.117, 0.116, 22.402], [2.84, 7.774, 15.552], [6.057, 1.692, 18.726], [2.519, 6.097, 16.612], [4.382, 8.323, 18.141], [6.37, 5.776, 17.115], [0.703, 7.263, 16.693], [4.371, 0.434, 20.581], [9.554, 6.108, 16.922], [1.062, 3.122, 18.274], [4.37, 9.469, 21.978], [0.87, 0.436, 20.581], [0.87, 4.216, 21.968], [7.703, 3.022, 18.322], [4.373, 8.214, 20.394], [6.173, 0.351, 16.969], [7.869, 4.214, 21.966], [1.198, 7.468, 13.27], [2.62, 0.119, 22.399], [7.868, 7.28, 16.677], [6.278, 7.025, 18.75], [2.849, 4.231, 17.912], [2.622, 6.805, 20.875], [9.617, 2.923, 22.341], [7.773, 1.829, 16.798], [6.21, 0.727, 14.833], [4.268, 2.893, 18.244], [0.973, 8.609, 18.261], [9.624, 8.175, 22.351], [7.911, 8.556, 18.342], [0.449, 4.668, 17.088], [8.28, 4.824, 17.784], [7.871, 5.69, 20.583], [9.62, 1.553, 20.87], [2.424, 4.851, 15.122], [9.622, 6.806, 20.876], [2.622, 5.363, 22.396], [0.734, 9.871, 16.613], [9.648, 2.096, 18.637], [9.602, 7.049, 18.699], [1.132, 2.613, 13.745], [2.622, 2.923, 22.333], [0.866, 2.963, 20.384], [9.622, 0.118, 22.402], [2.621, 1.552, 20.864], [7.87, 2.963, 20.381], [4.546, 6.518, 16.918], [9.62, 5.363, 22.396], [0.872, 5.688, 20.582], [2.343, 0.208, 14.578], [0.871, 8.213, 20.394], [7.996, 1.323, 13.593], [0.871, 9.47, 21.977], [6.121, 6.805, 20.874], [6.119, 2.921, 22.335], [9.639, 0.646, 16.836], [5.88, 4.121, 18.096], [6.136, 9.559, 18.582], [4.372, 5.688, 20.577], [2.621, 8.175, 22.348], [2.485, 6.906, 12.081], [9.928, 4.354, 14.129], [4.124, 7.406, 12.761], [0.828, 3.713, 15.34], [2.781, 9.581, 18.163], [6.23, 7.773, 14.037], [2.425, 0.494, 16.672], [3.57, 4.312, 13.664], [5.259, 9.413, 11.368], [4.883, 1.951, 14.874], [7.795, 8.472, 15.014], [4.98, 9.278, 16.405], [0.883, 2.028, 16.624], [1.166, 8.671, 15.069], [9.317, 0.776, 14.895], [9.63, 8.259, 14.433], [4.433, 8.417, 14.732]]}, "run_times": ["melt and quench of 2 cells with the learned potential PET-MAD, 64 runs (161 atoms): 2,047 to 5,762 s each on 4 vCPUs (AMD EPYC, Intel Xeon).", "r²SCAN relaxation, 128 runs (161 atoms): 95 to 1,109 s each on 16 vCPUs (AMD EPYC, Intel Xeon).", "HSE06 single point, 4 runs (161 atoms): 437 to 727 s each on 16 vCPUs (AMD EPYC, Intel Xeon)."]}